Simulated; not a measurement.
{"formula": "In2USnSe4", "space_group": "P2/m", "property": "band gap", "method": {"name": "HSE06, without phonons or spin–orbit coupling", "program": "dft", "known_error": "We have no test on such magnets, and in our tests on four magnetic dioxides of actinides HSE06 missed the measured gap by 0.3 eV on average."}, "notes": ["Whether the gap is direct is judged in the zone of the magnetic cell, which is twice as large as the crystal's primitive cell and folds its bands.", "Spin–orbit coupling, which is left out, splits the 5f bands of uranium, and may change this gap markedly.", "HSE06 with spin–orbit coupling isn't set up here for magnets.", "The remaining notes are on the crystal's structure and ground state.", "A partly filled 5f shell has several states in r²SCAN, and a calculation can end in one that is up to 0.1 eV per atom above the lowest, with another gap and another ranking of the magnetic orders. In our tests, r²SCAN's volumes for metals with moments on uranium ran from 4% too small to 7% too large.", "r²SCAN puts the filled 5f levels of uranium too high and the empty ones too low, so the real gap may be much wider than r²SCAN's.", "The ground state's two gaps alone don't show whether spin–orbit coupling has inverted the bands.", "r²SCAN+rVV10 can choose the wrong magnetic order, or give one to a crystal that really has none."], "caution": "The crystal's structure or ground state is in some doubt; see the notes after the results.", "values": {"band_gap_eV": 0.64, "gap_type": "indirect", "least_direct_gap_eV": 0.95, "band_gap_with_spin_orbit_eV": null}, "structure": {"cell": {"a": 7.347, "b": 4.227, "c": 7.812, "beta": 107.64}, "sites": [["In", "1a", 0, 0, 0], ["In", "1e", 0.5, 0.5, 0], ["U", "1f", 0, 0.5, 0.5], ["Sn", "1g", 0.5, 0, 0.5], ["Se", "2m", 0.2257, 0, 0.714], ["Se", "2n", 0.2415, 0.5, 0.2828]], "relaxed_in": "r²SCAN+rVV10", "starting_structure": "a calculated one from the Alexandria database"}, "ground_state": {"method": "r²SCAN+rVV10", "program": "dft", "energy_above_hull_meV_per_atom": 134, "band_gap_eV": 0.08, "band_gap_with_spin_orbit_eV": 0.1, "magnetic_order": "antiferromagnetic"}, "notes_on_the_results": {"notes": ["The remaining notes are on the crystal's structure and ground state.", "The ground state's moments on uranium are the spins alone, without the orbital moments that spin–orbit coupling brings. The real moments on uranium, and their order, may be quite different, and in many such metals they vanish."]}, "run_times": {"this_property": ["HSE06 single point with band energies, with its SCF unconverged, 2 runs (16 atoms, 18 k-points, bands at 8 k-points, spin-polarised): 3.0 to 3.1 min each on 16 vCPUs (Intel Xeon).", "PBEsol+U single point, 2 runs (16 atoms, 6 k-points, spin-polarised): 42 s to 3.2 min each on 4 vCPUs.", "PBEsol+U search for the lowest filling of the orbitals (16 atoms, 6 k-points, spin-polarised, light settings): 17 min on 4 vCPUs (Intel Xeon).", "HSE06 single point with band energies, 2 runs (16 atoms, 18 k-points, spin-polarised): 86 min (bands at 8 k-points) and 94 min (bands at 14 k-points) on 16 vCPUs (Intel Xeon).", "Together these used 51 vCPU-hours."]}}